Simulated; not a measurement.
{"formula": "AgTe", "space_group": "Pnma", "property": "relaxed structure and ground state", "method": {"name": "r²SCANh", "program": "dft", "in_general": "The crystal is relaxed with density functional theory in a plane-wave PAW code, using r²SCANh, a hybrid of r²SCAN with a tenth of exact exchange, with spin. DFT starts from a learned potential's guess (PET-MAD or PET-OMat) where that lies near the starting structure, and from the starting structure too where the guess goes far. A few collinear magnetic orders are tried wherever a moment survives, and the relaxation keeps the starting symmetry unless such an order lowers it. All this is at 0 K, for perfectly ordered crystals, without zero-point energy, spin–orbit coupling, a Hubbard U or long-range dispersion forces. Here r²SCAN relaxes each crystal first and searches its magnetic orders. r²SCANh then relaxes it again on a coarser k-mesh, and its energy is corrected to the usual mesh by the change that r²SCAN shows between the two. That leaves an error of about 2 meV per atom in an insulator, and up to 20 in a metal. Where both functionals give a crystal no moments and a gap of over 0.15 eV, and r²SCAN shows that the coarser mesh displaces its structure, that is corrected in the same way.", "caveats": ["Spin–orbit coupling, which is left out, may narrow this gap. In our tests on 257 tellurides, pooled over methods from PBE and r²SCAN to hybrids and G₀W₀, it took 0.2 eV off the gap in the median, and up to 0.6."]}, "values": {"volume_Å3_per_atom": 26.8, "density_g_per_cm3": 7.29, "formation_energy_eV_per_atom": -0.106, "band_gap_eV": 0.95, "least_direct_gap_eV": 0.95, "magnetic_order": "none"}, "structure": {"cell": {"a": 20.161, "b": 8.958, "c": 4.749}, "sites": [["Ag", "4c", 0.0545, 0.25, 0.196], ["Ag", "4c", 0.3442, 0.25, 0.2139], ["Ag", "8d", 0.0701, 0.0076, 0.6032], ["Te", "4c", 0.2368, 0.25, 0.8305], ["Te", "4c", 0.4743, 0.25, 0.8149], ["Te", "8d", 0.1567, 0.022, 0.0646]], "relaxed_in": "r²SCANh", "starting_structure": "a measured one from the Crystallography Open Database", "before_relaxation": {"space_group": "Pnma", "cell": {"a": 20.1, "b": 8.882, "c": 4.614}, "sites": [["Ag", "4c", 0.0513, 0.25, 0.1669], ["Ag", "4c", 0.3442, 0.25, 0.2433], ["Ag", "8d", 0.0656, 0.0201, 0.6499], ["Te", "4c", 0.2368, 0.25, 0.851], ["Te", "4c", 0.4664, 0.25, 0.8417], ["Te", "8d", 0.1578, 0.0228, 0.0999]]}}, "measured": ["Measured at an unlisted temperature: a = 20.100 Å, b = 8.882 Å and c = 4.614 Å (Bindi et al., American Mineralogist 89, 1043, 2004; COD 9003495). The relaxed volume is 4.1% larger. In the measured cell, the relaxed fractional coordinates put every atom within 0.26 Å of its measured place. One Ag atom's 2 nearest Ag in the measured crystal lie at a mean of 3.04 Å, and in the relaxed one the same atoms lie at a mean of 2.93 Å. Either the calculation or the measurement may be at fault, since published coordinates are often much less sure than the cell."], "notes_on_the_results": {"notes": ["Relaxed AgTe: space group Pnma, 32 atoms in the primitive cell, 26.80 Å³ per atom, 7.29 g/cm³", "Neighbours: Ag1 has 4 Te (1 at 2.83, 1 at 2.92 and 2 at 2.97 Å) and 6 Ag (2 at 2.92, 2 at 3.54 and 2 at 3.57 Å). Ag2 has 5 Te (4 at 2.83 to 3.24 and 1 at 3.64 Å) and 2 Ag at 2.93 Å [3 more Te at 3.88 to 3.93 Å]. Ag3 has 4 Te at 2.80 to 3.10 Å and 5 Ag (3 at 2.92 to 2.99 and 2 at 3.54 to 3.57 Å). Te1 has 2 Ag at 2.83 and 3.64 Å and 2 Te at 2.83 Å. Te2 has 7 Ag at 2.83 to 3.24 Å. Te3 has 4 Ag at 2.80 to 3.10 Å and 1 Te at 2.83 Å.", "Formation energy: −0.106 eV per atom, from fcc Ag (space group Fm-3m) and trigonal Te (space group P3_121).", "Magnetism: no moments. No lower state with moments came from a search in r²SCAN, or from a start with high spins in r²SCANh.", "r²SCAN had relaxed the crystal to 26.81 Å³ per atom.", "Band gap (r²SCANh): 0.95 eV, direct, at Γ. The valence bands are as high at a point near k = (0, 0, 0.1), to within 0.01 eV. Spin–orbit coupling, which is left out, may narrow this gap. In our tests on 257 tellurides, pooled over methods from PBE and r²SCAN to hybrids and G₀W₀, it took 0.2 eV off the gap in the median, and up to 0.6. On this structure r²SCAN's gap is 0.55 eV, and direct. Here k is in the reciprocal axes of the conventional cell."]}, "run_times": {"this_calculation": ["The learned potential PET-MAD, first guess at the structure, which DFT may not use (32 atoms): 17 s on 4 vCPUs (Intel Xeon).", "r²SCAN single point, 3 runs (32 atoms): from 39 s (4 k-points) to 50 s (12 k-points, spin-polarised) on 4 vCPUs, summing to 2.2 min.", "r²SCAN single point, 4 runs (32 atoms): from 18 s (48 k-points) to 65 s (64 k-points) on 16 vCPUs, summing to 2.6 min.", "r²SCAN relaxation, 2 runs (32 atoms): 1.8 min (24 k-points, 9 steps) and 3.5 min (64 k-points, 10 steps) on 16 vCPUs (Intel Xeon).", "r²SCAN relaxation (32 atoms, 4 k-points, 7 steps): 1.9 min on 4 vCPUs (Intel Xeon).", "r²SCANh single point, 2 runs (32 atoms, 4 k-points): 49 to 70 s each on 16 vCPUs (Intel Xeon).", "r²SCANh single point, 2 runs (32 atoms): 30 s (8 k-points) and 82 s (4 k-points, spin-polarised) on 32 vCPUs.", "r²SCANh single point (32 atoms, 4 k-points): 4.8 min on 16 vCPUs (Intel Xeon).", "r²SCANh single point, 2 runs (32 atoms): 2.3 min (8 k-points) and 5.6 min (4 k-points, spin-polarised) on 32 vCPUs.", "PBEsol+U single point (32 atoms, 6 k-points, spin-polarised): 24 s on 4 vCPUs (AMD EPYC).", "r²SCANh relaxation (32 atoms, 4 k-points, 7 steps): 6.4 min on 16 vCPUs (Intel Xeon).", "r²SCAN single point with band energies, 4 runs (32 atoms, 30 k-points): from 29 s (bands at 7 k-points) to 72 s (bands at 57 k-points) on 16 vCPUs (Intel Xeon), summing to 2.9 min.", "r²SCANh single point with band energies (32 atoms, 8 k-points, bands at 3 k-points): 72 s on 32 vCPUs (AMD EPYC).", "Together these used 13 vCPU-hours."]}}